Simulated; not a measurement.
{"formula": "AgBiP2Se6", "space_group": "R-3", "property": "relaxed structure and ground state", "method": {"name": "r²SCANh", "program": "dft", "in_general": "The crystal is relaxed with density functional theory in a plane-wave PAW code, using r²SCANh, a hybrid of r²SCAN with a tenth of exact exchange, with spin. DFT starts from a learned potential's guess (PET-MAD or PET-OMat) where that lies near the starting structure, and from the starting structure too where the guess goes far. A few collinear magnetic orders are tried wherever a moment survives, and the relaxation keeps the starting symmetry unless such an order lowers it. All this is at 0 K, for perfectly ordered crystals, without zero-point energy, spin–orbit coupling, a Hubbard U or long-range dispersion forces. Here r²SCAN relaxes each crystal first and searches its magnetic orders. r²SCANh then relaxes it again on a coarser k-mesh, and its energy is corrected to the usual mesh by the change that r²SCAN shows between the two. That leaves an error of about 2 meV per atom in an insulator, and up to 20 in a metal. Where both functionals give a crystal no moments and a gap of over 0.15 eV, and r²SCAN shows that the coarser mesh displaces its structure, that is corrected in the same way.", "caveats": ["Spin–orbit coupling, which is left out, may narrow this gap. In our tests on 266 insulators with bismuth, pooled over methods from PBE and r²SCAN to hybrids and G₀W₀, it took 0.45 eV off the gap in the median, and up to 1.7."]}, "structure": {"cell": {"a": 6.702, "c": 41.914}, "sites": [["Ag", "6c", 0, 0, 0.0908], ["Bi", "6c", 0, 0, 0.4136], ["P", "6c", 0, 0, 0.2235], ["P", "6c", 0, 0, 0.2774], ["Se", "18f", -0.0063, 0.3655, 0.6255], ["Se", "18f", 0.0155, 0.651, 0.8738]], "relaxed_in": "r²SCANh", "starting_structure": "a measured one from the Crystallography Open Database", "before_relaxation": {"space_group": "R-3", "cell": {"a": 6.652, "c": 39.615}, "sites": [["Ag", "6c", 0, 0, 0.0944], ["Bi", "6c", 0, 0, 0.412], ["P", "6c", 0, 0, 0.2221], ["P", "6c", 0, 0, 0.279], ["Se", "18f", 0.0012, 0.3761, 0.6278], ["Se", "18f", 0.0098, 0.6437, 0.8712]]}}, "values": {"volume_Å3_per_atom": 27.18, "density_g_per_cm3": 5.21, "formation_energy_eV_per_atom": -0.262, "band_gap_eV": 2.3, "least_direct_gap_eV": 2.34, "magnetic_order": "none"}, "measured": ["Measured at an unlisted temperature: a = 6.652 Å and c = 39.615 Å (Gave et al., Inorganic Chemistry, 2005; COD 4327327). The relaxed volume is 7.4% larger. In the measured cell, the relaxed fractional coordinates put every atom within 0.15 Å of its measured place."], "notes_on_the_results": {"notes": ["Relaxed AgBiP₂Se₆: space group R-3, 20 atoms in the primitive cell, 27.18 Å³ per atom, 5.21 g/cm³", "Neighbours: Ag has 6 Se (3 at 2.81 and 3 at 3.00 Å) [AgSe₆ octahedron, angles 77 to 98°]. Bi has 6 Se at 2.96 Å [BiSe₆ octahedron, angles 82 to 96°]. P1 has 3 Se at 2.19 Å and 1 P at 2.26 Å. P2 has 3 Se at 2.18 Å and 1 P at 2.26 Å. Se1 has 1 P at 2.18 Å, 1 Bi at 2.96 Å and 1 Ag at 3.00 Å. Se2 has 1 P at 2.19 Å, 1 Ag at 2.81 Å and 1 Bi at 2.96 Å. The shortest Ag–Bi distance is 3.89 Å.", "The strongest bonds, judged by their lengths, form layers, and the shortest contact between those is Se–Se at 4.06 Å.", "DFT ends in this structure both from the starting structure and from a learned potential's guess. Those two relaxations were in r²SCAN, from whose result r²SCANh went on.", "Formation energy: −0.262 eV per atom, from fcc Ag (space group Fm-3m), rhombohedral Bi (space group R-3m), black P (space group Cmce; measured enthalpies usually start from red P or else from white P, which lies higher) and trigonal Se (space group P3_121).", "Magnetism: no moments.", "r²SCAN had relaxed the crystal to 27.20 Å³ per atom.", "Band gap (r²SCANh): 2.30 eV, indirect, from a point near k = (0.15, 0.14, 0.22) to Γ. At their nearest, the two edges' k-points lie 0.28 Å⁻¹ apart. The least direct gap is 2.34 eV, at Γ. Spin–orbit coupling, which is left out, may narrow this gap. In our tests on 266 insulators with bismuth, pooled over methods from PBE and r²SCAN to hybrids and G₀W₀, it took 0.45 eV off the gap in the median, and up to 1.7. On this structure r²SCAN's gap is 1.76 eV, and its least direct gap is 1.86 eV. Here k is in the reciprocal axes of the conventional cell."]}, "run_times": {"this_calculation": ["r²SCAN single point, 3 runs (20 atoms): from 7 s (16 k-points) to 15 s (25 k-points, spin-polarised) on 4 vCPUs (AMD EPYC), summing to 36 s.", "r²SCAN single point (20 atoms, 98 k-points): 8 s on 16 vCPUs (Intel Xeon).", "r²SCAN relaxation, 4 runs (20 atoms): from 6 s (16 k-points, 3 steps) to 24 s (25 k-points, 7 steps) on 16 vCPUs, summing to 54 s.", "r²SCANh relaxation (20 atoms, 16 k-points, 5 steps): 60 s on 16 vCPUs (AMD EPYC).", "r²SCAN single point with band energies, 4 runs (20 atoms, 25 k-points): from 9 s to 35 s (both of those: bands at 19 k-points) on 16 vCPUs (Intel Xeon), summing to 78 s.", "r²SCANh single point with band energies (20 atoms, 25 k-points, bands at 3 k-points): 68 s on 16 vCPUs (Intel Xeon).", "Together these used 74 vCPU-minutes."]}}